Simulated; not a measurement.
{"material": "amorphous SiO₂/largely crystalline HfO₂ with an oxide layer of 50% Ac and 50% Ge", "family": "dipole layers between amorphous silica and largely crystalline hafnia", "design": {"dopant": "Ge", "codopant": "Ac", "share": 50}, "added_cations_1e14_per_cm2": {"Ac": 3.63, "Ge": 3.63}, "method": "Learned potentials made this structure. NEP89 quenched the two films, and PET-MAD relaxed them, and then, with every mass set to 25 u, melted the middle of the stack at 5000 K, held it at 3200 K for 4.5 ps, cooled it to 1400 K in 9 ps and then to 100 K, and relaxed it. r²SCAN at 500 eV (PAW, Γ point, dipole correction) then relaxed it for up to 12 steps, towards 0.12 eV/Å. Atoms tagged 0 stayed where the potentials put them, and those tagged 2 moved as one body. The undoped stacks' and crystalline oxides' values were calculated beforehand in the DFT code, with the same PAW files. A threshold shift is the vacuum step of a blank, which is the same stack with a layer of HfO₂, less this stack's.", "check_against_measurements": "This method missed its check: for six elements, differences between mean shifts were 0.32 V off, where 0.25 was allowed and predicting no change gives 0.44. That supports a large change's direction, and not its size. The other quantities are unchecked. No measured shift was compared for Ac. No measured shift was compared for Ge.", "limits": "There is no silicon channel, gate metal or fixed charge, and the layer was put at the interface by hand. The potentials have no explicit long-range electrostatics. PET-MAD's energies favour large dipoles more than r²SCAN's do, so it probably exaggerates differences between layers. The slab's free faces can set its gap. The melt's height is fixed by an assumed volume for each oxide, which the added thickness mostly repeats.", "note": "This is one small glass. Its step scatters from glass to glass by 0.6 to 1.2 V, depending on the layer, so only the mean of many is a prediction. A state's shares are as the DFT code divides it among the atoms, and another division would give other shares.", "zero_of_the_shifts": "The blank only adds HfO₂ to HfO₂, which should shift nothing, yet its vacuum step lies 0.26 ± 0.05 V from that of the stack with no layer, for an unknown cause. So the zero of these shifts is unsure by about that much, and those from the blank were mostly more negative than the measured ones.", "threshold_shift_of_all_cells_V": {"mean": -0.442, "standard_error": 0.082, "cells": 124, "mean_from_the_stack_with_no_layer": -0.177}, "r2SCAN": {"vacuum_step_hafnia_less_silica_eV": 0.538, "slab_gap_eV": 3.359, "highest_filled_state_shares": {"O": 0.95, "Si": 0.0, "Hf": 0.05, "Ge": 0.0, "Ac": 0.0}, "lowest_empty_state_shares": {"O": 0.64, "Si": 0.1, "Hf": 0.04, "Ge": 0.17, "Ac": 0.05}, "threshold_shift_V": -2.482, "largest_force_left_eV_per_angstrom": 0.081, "dopants": {"Ac": {"effective_coordination_number": 5.52, "oxygen_bond_angstrom": 2.567, "share_of_its_oxygens_on_Si": 0.4, "share_of_its_oxygens_on_Hf": 0.45}, "Ge": {"effective_coordination_number": 4.14, "oxygen_bond_angstrom": 1.786, "share_of_its_oxygens_on_Si": 0.31, "share_of_its_oxygens_on_Hf": 0.5}}, "Si_O_Si_bridges": 42, "oxygens_on_one_Si": 12, "O_O_bonds": 0}, "structure_from_the_learned_potentials": {"cell_angstrom": [10.5, 10.5, 30.0], "elements": "O O O O O Si Si O Si Si Si Si O O O O O O Si O O O Si O Si Si O Si Si O O O O O O Si O O O O Si O O O O Si Si Si O O O Si Si Si O O O O O O O Si O O O Si O O Si Si O O Hf Hf O Hf Hf O Hf O O O O O Hf O O O O Hf O O Hf Hf Hf Hf Hf O Hf O O Hf Hf O O O O O O O O Hf O O Hf O Hf O O O O O Hf O O Hf O O O O O Hf O O O O Hf O Hf O O O Hf O Ge O Ac O O Ac O O O O O Ge Ac O O O Ge Ge O Ac O O", "tags": "1110001010101101001111000100110001011100111010110101001111011100011100002121211222111211111221211111222121112222222222212111111221222111211212221111111111111111111111", "positions_angstrom": [[7.057, 0.787, 9.636], [0.951, 8.028, 9.494], [8.914, 10.059, 13.516], [3.056, 2.138, 5.53], [9.836, 2.84, 7.823], [6.588, 8.017, 8.779], [9.092, 9.174, 12.194], [6.633, 6.939, 7.575], [2.549, 8.251, 9.46], [5.746, 5.693, 7.087], [4.761, 3.292, 13.943], [9.728, 3.36, 6.268], [8.913, 10.017, 10.827], [3.66, 9.842, 12.807], [7.892, 8.933, 8.625], [2.716, 1.364, 11.454], [4.562, 0.267, 6.697], [6.863, 2.815, 7.763], [7.779, 6.685, 11.152], [0.104, 4.386, 14.683], [3.994, 1.841, 13.73], [6.514, 7.191, 10.188], [1.737, 2.535, 6.364], [1.404, 1.349, 7.44], [3.181, 6.99, 6.943], [0.206, 6.63, 9.966], [0.522, 5.616, 8.772], [4.098, 9.515, 7.564], [0.088, 2.957, 13.852], [4.003, 9.212, 15.657], [2.936, 9.624, 8.715], [5.341, 8.984, 8.453], [10.031, 4.957, 6.393], [0.82, 2.981, 12.39], [1.696, 6.51, 6.542], [1.647, 2.551, 11.024], [3.281, 8.037, 10.893], [7.829, 9.314, 18.715], [3.284, 7.019, 8.577], [5.412, 4.876, 8.449], [3.919, 0.88, 12.397], [0.631, 1.853, 9.912], [4.206, 4.475, 13.038], [1.871, 3.975, 7.132], [10.25, 6.708, 13.756], [6.883, 3.196, 6.168], [0.774, 7.288, 12.694], [9.508, 5.629, 14.707], [3.531, 8.483, 6.441], [2.279, 7.547, 13.237], [0.426, 2.668, 5.408], [3.578, 8.266, 12.518], [5.512, 3.273, 8.563], [0.095, 1.511, 8.395], [9.106, 6.638, 10.191], [7.322, 5.219, 11.686], [0.931, 6.264, 11.392], [0.127, 8.638, 12.1], [6.562, 4.777, 6.038], [5.406, 0.941, 11.72], [7.65, 2.577, 11.47], [8.344, 10.312, 9.353], [9.449, 0.382, 8.297], [4.343, 6.039, 6.363], [8.344, 2.953, 5.56], [6.465, 1.75, 10.804], [2.501, 3.806, 10.506], [9.334, 9.284, 16.553], [0.892, 5.282, 7.233], [4.426, 1.811, 6.321], [4.299, 2.592, 7.744], [5.72, 2.302, 5.473], [7.408, 1.744, 24.162], [9.196, 0.284, 18.257], [2.155, 0.601, 24.582], [0.142, 8.065, 20.372], [3.907, 1.751, 24.162], [5.66, 8.914, 20.837], [7.562, 8.273, 20.482], [2.152, 5.854, 24.59], [0.404, 3.004, 22.583], [9.155, 8.294, 24.531], [9.112, 6.827, 20.892], [2.049, 10.356, 17.022], [7.324, 2.758, 20.528], [5.66, 0.6, 24.585], [5.3, 0.83, 17.011], [1.879, 4.053, 17.425], [5.66, 1.664, 20.554], [2.432, 5.278, 19.198], [2.5, 7.228, 16.443], [0.402, 5.53, 22.775], [3.903, 7.004, 24.159], [2.046, 0.046, 19.028], [9.156, 9.662, 23.053], [5.729, 5.294, 18.839], [8.985, 5.362, 19.406], [6.366, 3.098, 13.766], [8.274, 7.801, 17.3], [0.248, 9.661, 19.037], [9.153, 5.852, 24.592], [0.404, 1.747, 24.162], [5.656, 9.665, 23.057], [5.671, 4.309, 20.859], [5.655, 5.856, 24.589], [2.268, 9.546, 20.812], [3.004, 1.711, 19.259], [6.03, 5.392, 16.889], [7.407, 0.279, 22.764], [5.654, 3.043, 24.537], [9.156, 3.039, 24.545], [2.154, 9.668, 23.053], [2.152, 8.296, 24.525], [0.404, 8.256, 22.572], [7.406, 7.001, 24.162], [0.404, 0.282, 22.767], [9.154, 4.411, 23.07], [7.414, 3.002, 22.583], [5.651, 8.297, 24.531], [4.225, 6.566, 19.32], [3.906, 8.256, 22.573], [9.778, 7.187, 18.555], [4.125, 2.865, 20.485], [1.036, 9.351, 14.85], [9.372, 4.044, 17.442], [9.963, 0.076, 15.102], [1.906, 7.071, 20.076], [7.41, 8.251, 22.575], [3.904, 5.529, 22.776], [0.498, 1.679, 18.29], [3.908, 0.282, 22.769], [5.655, 4.417, 23.067], [2.157, 3.042, 24.537], [3.89, 9.37, 18.628], [8.839, 4.166, 20.951], [7.293, 3.984, 18.838], [0.403, 7.003, 24.159], [7.25, 6.705, 19.09], [3.823, 8.216, 20.397], [9.154, 0.596, 24.583], [9.132, 9.426, 20.987], [7.407, 5.528, 22.776], [2.152, 4.415, 23.066], [3.907, 3.004, 22.58], [0.358, 3.421, 18.058], [4.789, 7.334, 12.94], [4.14, 5.355, 10.93], [0.435, 4.677, 19.364], [4.564, 3.681, 15.488], [7.386, 3.206, 16.398], [6.156, 8.298, 16.825], [8.949, 6.396, 15.998], [2.586, 4.304, 20.845], [8.838, 1.24, 16.457], [4.151, 3.997, 18.665], [2.246, 8.891, 16.005], [3.173, 2.144, 16.659], [5.493, 2.93, 10.12], [8.062, 7.889, 12.202], [0.67, 1.772, 14.794], [7.754, 3.744, 12.834], [5.012, 9.625, 17.133], [8.408, 1.535, 19.471], [4.608, 6.555, 15.397], [8.098, 4.996, 14.135], [8.997, 2.665, 13.624]]}, "structure_after_r2SCAN": {"cell_angstrom": [10.5, 10.5, 30.0], "elements": "O O O O O Si Si O Si Si Si Si O O O O O O Si O O O Si O Si Si O Si Si O O O O O O Si O O O O Si O O O O Si Si Si O O O Si Si Si O O O O O O O Si O O O Si O O Si Si O O Hf Hf O Hf Hf O Hf O O O O O Hf O O O O Hf O O Hf Hf Hf Hf Hf O Hf O O Hf Hf O O O O O O O O Hf O O Hf O Hf O O O O O Hf O O Hf O O O O O Hf O O O O Hf O Hf O O O Hf O Ge O Ac O O Ac O O O O O Ge Ac O O O Ge Ge O Ac O O", "tags": "1110001010101101001111000100110001011100111010110101001111011100011100002121211222111211111221211111222121112222222222212111111221222111211212221111111111111111111111", "positions_angstrom": [[7.077, 0.764, 9.596], [0.945, 8.027, 9.481], [8.92, 9.978, 13.516], [3.056, 2.138, 5.53], [9.836, 2.84, 7.823], [6.588, 8.017, 8.779], [9.099, 9.107, 12.193], [6.633, 6.939, 7.575], [2.542, 8.249, 9.459], [5.746, 5.693, 7.087], [4.837, 3.202, 13.94], [9.728, 3.36, 6.268], [8.929, 9.972, 10.83], [3.675, 9.801, 12.799], [7.892, 8.933, 8.625], [2.78, 1.276, 11.341], [4.562, 0.267, 6.697], [6.863, 2.815, 7.763], [7.777, 6.639, 11.144], [0.182, 4.225, 14.641], [4.02, 1.798, 13.642], [6.518, 7.184, 10.177], [1.737, 2.535, 6.364], [1.404, 1.349, 7.44], [3.181, 6.99, 6.943], [0.208, 6.628, 9.968], [0.522, 5.616, 8.772], [4.098, 9.515, 7.564], [0.158, 2.813, 13.791], [4.043, 9.015, 15.613], [2.936, 9.624, 8.715], [5.341, 8.984, 8.453], [10.031, 4.957, 6.393], [0.948, 2.904, 12.364], [1.696, 6.51, 6.542], [1.728, 2.502, 10.978], [3.279, 8.04, 10.873], [7.9, 9.09, 18.686], [3.284, 7.019, 8.577], [5.412, 4.876, 8.449], [3.954, 0.819, 12.335], [0.647, 1.839, 9.896], [4.32, 4.461, 13.108], [1.871, 3.975, 7.132], [10.315, 6.562, 13.728], [6.883, 3.196, 6.168], [0.81, 7.216, 12.693], [9.593, 5.465, 14.685], [3.531, 8.483, 6.441], [2.329, 7.463, 13.195], [0.426, 2.668, 5.408], [3.606, 8.232, 12.498], [5.512, 3.273, 8.563], [0.095, 1.511, 8.395], [9.111, 6.633, 10.182], [7.323, 5.174, 11.654], [0.966, 6.228, 11.358], [0.13, 8.556, 12.102], [6.562, 4.777, 6.038], [5.443, 0.861, 11.661], [7.675, 2.55, 11.396], [8.365, 10.292, 9.362], [9.449, 0.382, 8.297], [4.343, 6.039, 6.363], [8.344, 2.953, 5.56], [6.482, 1.714, 10.771], [2.571, 3.756, 10.451], [9.394, 9.083, 16.524], [0.892, 5.282, 7.233], [4.426, 1.811, 6.321], [4.299, 2.592, 7.744], [5.72, 2.302, 5.473], [7.458, 1.456, 24.125], [9.277, 0.052, 18.219], [2.205, 0.313, 24.545], [0.188, 7.816, 20.33], [3.957, 1.463, 24.125], [5.708, 8.673, 20.815], [7.606, 8.039, 20.444], [2.202, 5.566, 24.553], [0.454, 2.716, 22.546], [9.205, 8.006, 24.494], [9.157, 6.579, 20.862], [2.074, 10.129, 17.0], [7.353, 2.515, 20.487], [5.709, 0.312, 24.548], [5.365, 0.631, 16.949], [1.897, 3.849, 17.403], [5.7, 1.422, 20.496], [2.477, 5.046, 19.183], [2.531, 7.016, 16.389], [0.452, 5.242, 22.738], [3.952, 6.716, 24.122], [2.11, -0.191, 19.008], [9.205, 9.374, 23.016], [5.768, 5.08, 18.8], [9.017, 5.113, 19.387], [6.432, 2.965, 13.717], [8.33, 7.59, 17.278], [0.307, 9.441, 19.03], [9.202, 5.564, 24.555], [0.454, 1.459, 24.126], [5.706, 9.377, 23.02], [5.72, 4.052, 20.828], [5.704, 5.568, 24.552], [2.333, 9.306, 20.782], [3.055, 1.477, 19.212], [6.114, 5.218, 16.873], [7.457, -0.009, 22.727], [5.704, 2.755, 24.5], [9.205, 2.751, 24.508], [2.204, 9.38, 23.016], [2.201, 8.007, 24.488], [0.454, 7.968, 22.536], [7.455, 6.713, 24.125], [0.454, -0.006, 22.73], [9.204, 4.123, 23.033], [7.464, 2.714, 22.546], [5.701, 8.009, 24.494], [4.268, 6.333, 19.304], [3.955, 7.968, 22.536], [9.818, 6.968, 18.535], [4.166, 2.624, 20.444], [1.089, 9.159, 14.809], [9.402, 3.833, 17.43], [10.035, -0.1, 15.083], [1.958, 6.839, 20.049], [7.459, 7.963, 22.538], [3.954, 5.241, 22.739], [0.546, 1.468, 18.274], [3.958, -0.006, 22.732], [5.704, 4.129, 23.03], [2.206, 2.754, 24.5], [3.957, 9.138, 18.572], [8.891, 3.895, 20.91], [7.318, 3.766, 18.819], [0.453, 6.715, 24.122], [7.292, 6.487, 19.062], [3.875, 7.987, 20.358], [9.203, 0.308, 24.546], [9.178, 9.176, 20.952], [7.456, 5.24, 22.739], [2.202, 4.127, 23.029], [3.956, 2.716, 22.543], [0.385, 3.207, 18.049], [4.823, 7.279, 12.83], [4.187, 5.373, 11.001], [0.474, 4.457, 19.358], [4.648, 3.506, 15.5], [7.375, 2.904, 16.449], [6.224, 8.12, 16.764], [9.052, 6.213, 15.981], [2.624, 4.051, 20.818], [8.952, 1.043, 16.414], [4.192, 3.769, 18.632], [2.291, 8.68, 15.975], [3.195, 1.956, 16.624], [5.498, 2.891, 10.104], [8.061, 7.835, 12.202], [0.721, 1.598, 14.705], [7.817, 3.653, 12.805], [5.067, 9.425, 17.081], [8.368, 1.338, 19.304], [4.682, 6.376, 15.333], [8.186, 4.89, 14.064], [9.083, 2.547, 13.489]]}, "run_times": ["melt and quench of 2 cells with the learned potential PET-MAD, 64 runs (166 atoms): 2,563 to 6,130 s each on 4 vCPUs (AMD EPYC, Intel Xeon).", "r²SCAN relaxation, 128 runs (166 atoms): 280 to 3,673 s each on 16 vCPUs (AMD EPYC, Intel Xeon).", "HSE06 single point, 4 runs (166 atoms): 729 to 1,142 s each on 16 vCPUs (AMD EPYC)."]}